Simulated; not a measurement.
{"formula": "Bi3O4Cl", "space_group": "C2/c", "property": "an insulator's gap by self-consistent GW, with excitons in the screening", "method": {"name": "QSGW with the vertex, starting from the crystal as relaxed in r²SCAN", "program": "VASP 6.6.1; our DFT code", "as_run": ["QSGW with the vertex, by VASP on top of our DFT code's G₀W₀, on the structure that r²SCAN relaxed in our DFT code, without spin–orbit coupling or phonons. Starting from HSE06, the levels and orbitals are iterated in both G and the screening, first plainly and then with the attraction between electrons and holes in the screening."], "by_quantity": ["band gap, least direct gap: QSGW with the vertex"], "in_general": "Quasiparticle self-consistent GW, with a vertex that adds the attraction between electrons and holes to its screening, and so removes most of plain QSGW's excess. A like method missed measured gaps by 0.3 eV on average over 101 crystals (Großmann and colleagues, 2025). Spin–orbit coupling and phonons, which both narrow gaps, are left out. Our DFT code calculates the first step and VASP the further cycles. Our own scripts extrapolate the first step in plane waves and k-points, add the cycles' change, corrected for their coarse mesh, and interpolate onto denser bands.", "caveats": ["The vertex's step is from 6 k-points, with 46 filled bands and 36 empty ones. The numerical error is about ±0.28 eV, its largest part from the vertex's bands and cycles."]}, "notes": ["QSGW with the vertex, by VASP on top of our DFT code's G₀W₀, on the structure that r²SCAN relaxed in our DFT code, without spin–orbit coupling or phonons. Starting from HSE06, the levels and orbitals are iterated in both G and the screening, first plainly and then with the attraction between electrons and holes in the screening.", "The attraction between electrons and holes makes the electrons screen more strongly, and that is what narrows the gap."], "values": {"band_gap_by_QSGW_with_the_vertex_in_eV": 4.68, "least_direct_gap_by_QSGW_with_the_vertex_in_eV": 4.75}, "structure": {"cell": {"a": 19.452, "b": 5.692, "c": 5.73, "beta": 105.69}, "sites": [["Bi", "4e", 0, 0.704, 0.25], ["Bi", "8f", 0.1455, 0.2051, 0.4365], ["O", "8f", 0.0648, 0.4312, 0.4829], ["O", "8f", 0.0927, 0.039, 0.1082], ["Cl", "4c", 0.25, 0.25, 0]], "relaxed_in": "r²SCAN", "starting_structure": "a measured one from the Crystallography Open Database"}, "notes_on_the_results": {"notes": ["Band gap by QSGW with the vertex: 4.68 eV, indirect, from the zone-boundary point k = (0.5, 0.5, 0) to the zone-boundary point k = (1, 0, 0). The least direct gap is 4.75 eV, at the zone-boundary point k = (1, 0, 0). Here k is in the reciprocal axes of the conventional cell.", "Between the two edge states HSE06 gives a gap of 3.60 eV, one step of GW from it gives 4.28, QSGW gives 5.03 and QSGW with the vertex gives 4.68.", "Spin–orbit coupling narrows r²SCAN's gap by 0.26 eV, which isn't included."], "on_the_method": {"uncertainty_of_the_calculation": {"band gap": "0.28 eV"}}}, "run_times": {"this_calculation": ["Our DFT code, G₀W₀@HSE06 quasiparticle energies with their ground state, 2 runs (16 atoms, 770 bands, 100 eV screening cutoff): 15 s (9 k-points) and 38 s (20 k-points) on 16 vCPUs (AMD EPYC).", "Our DFT code, G₀W₀@r²SCAN quasiparticle energies with their ground state, 2 runs (16 atoms, 4 k-points): 16 s (770 bands, 100 eV screening cutoff) and 32 s (846 bands, 105 eV screening cutoff) on 4 vCPUs (AMD EPYC).", "Our DFT code, G₀W₀@r²SCAN quasiparticle energies with their ground state (16 atoms, 4 k-points, 1,570 bands, 165 eV screening cutoff): 27 s on 16 vCPUs (Intel Xeon).", "Our DFT code, G₀W₀@r²SCAN quasiparticle energies with their ground state (16 atoms, 4 k-points, 3,007 bands, 260 eV screening cutoff): 41 s on 60 vCPUs (AMD EPYC).", "Our DFT code, r²SCAN single point with band energies (16 atoms, 36 k-points, bands at 7 k-points): 5 s on 16 vCPUs (Intel Xeon).", "Our DFT code, r²SCAN single point with band energies, 2 runs (16 atoms, 36 k-points, bands at 1 k-point): 6 s each on 4 vCPUs (AMD EPYC).", "Our DFT code, r²SCAN+SOC single point with band energies (16 atoms, 36 k-points, with a search for the band edges over many further k-points): 17 s on 16 vCPUs (Intel Xeon)."]}}